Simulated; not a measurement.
{"formula": "TiPO4", "space_group": "Cmcm", "property": "effective masses", "method": {"name": "r²SCAN+U without spin–orbit coupling or phonons, as the bare bands' conductivity masses, averaged over each edge's carriers at 300 K", "program": "The DFT code and BoltzTraP2 26.3.1"}, "notes": ["A carrier's mass is the harmonic mean over directions.", "The distance to the next band is the least at one k-point, among the states within 0.1 eV of the edge.", "The masses are averaged over magnetic domains.", "The moments are held in their order, which a real crystal may have lost at 300 K. Another order, even of nearly the same energy, can halve or double a heavy mass.", "These masses can depend strongly on the U, and with the same U two codes differed by a quarter in one of our tests. Real carriers in such a crystal may hop as small polarons, which are left out.", "The remaining notes are on the crystal's structure and ground state.", "r²SCAN+U can choose the wrong magnetic order, or give one to a crystal that really has none.", "A U can give moments to a compound with one d electron that really has none, as it does the metal SrVO₃, and VO₂, whose ions really pair."], "caution": "Some of these results are doubtful; see the notes after them.", "structure": {"cell": {"a": 5.305, "b": 7.934, "c": 6.433}, "sites": [["Ti", "4a", 0, 0, 0], ["P", "4c", 0, 0.3495, 0.25], ["O", "8f", 0, 0.2423, 0.0541], ["O", "8g", 0.2411, 0.4616, 0.25]], "relaxed_in": "r²SCAN+U (U = 1.4 eV on Ti)", "starting_structure": "a measured one from the Crystallography Open Database"}, "values": {"electron_mass_mₑ": 4.7, "electron_masses_by_direction_mₑ": {"along b": 4.0, "along a": 4.4, "along c": 6.0}, "electron_density_of_states_mass_mₑ": 3.9, "effective_density_of_conduction_states_at_300_K_per_cm3": 1.9e+20, "distance_to_the_next_conduction_band_of_its_spin_eV": 0.06, "hole_mass_mₑ": 9.5, "hole_masses_by_direction_mₑ": {"along c": 5.5, "along a": 9.0, "along b": 47}, "hole_density_of_states_mass_mₑ": 20, "effective_density_of_valence_states_at_300_K_per_cm3": 2.3e+21, "distance_to_the_next_valence_band_of_its_spin_eV": 0.0}, "ground_state": {"method": "r²SCAN+U", "program": "dft", "energy_above_hull_meV_per_atom": 0, "magnetic_order": "antiferromagnetic"}, "notes_on_the_results": {"notes": ["The magnetic cell is twice as large as the crystal's primitive cell. That folds the bands, so the next band can be the same one, brought from another wavevector."], "on_the_method": {"known_error": "We have no test on magnets or on bands as narrow as its electrons' and holes', whose masses depend strongly on the functional and the U, and whose real carriers often hop as small polarons."}}, "run_times": {"this_property": ["r²SCAN+U single point with band energies, 6 runs (24 atoms, 144 k-points, spin-polarised): from 20 s (bands at 1 k-point) to 86 s (bands at 320 k-points) on 16 vCPUs (AMD EPYC), summing to 5.4 min.", "BoltzTraP2, band interpolation and Boltzmann transport (24 atoms, 12 bands, 568 irreducible k-points): 8 s on 4 vCPUs (AMD EPYC).", "Together these used 87 vCPU-minutes."]}}